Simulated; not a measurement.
{"formula": "Li2SnTeO6", "space_group": "Pnn2", "property": "spin–orbit splittings at the band edges", "method": {"name": "r²SCAN with spin–orbit coupling", "program": "dft", "known_error": "In our tests on 11 semiconductors with no atom heavier than tellurium, r²SCAN's split-off energies were typically 5% under the measured ones (in Carrier and Wei, arXiv:cond-mat/0403409), while its gaps are usually too narrow, and its spin splittings have had only one test against measurement (Sakano et al., arXiv:1205.3005)."}, "notes": ["The bands, and so the gap, were made self-consistent with spin–orbit coupling, with no atom moved.", "The remaining notes are on the crystal's structure and ground state.", "The gap in r²SCAN is typically 20 to 30% too narrow, by our tests."], "caution": "The crystal's structure or ground state is in some doubt; see the notes after the results.", "values": {"r²SCAN_gap_without_the_coupling_eV": 3.09, "r²SCAN_gap_with_the_coupling_eV": 3.09, "valence_top_at": "Γ", "conduction_bottom_at": "Γ", "valence_spin_splitting_meV": 0, "valence_spin_splitting_coefficient_α_eV_Å": "under 0.05", "conduction_spin_splitting_meV": 0, "conduction_spin_splitting_coefficient_α_eV_Å": "under 0.05"}, "measured": ["Measured: band gap 4.0 eV."], "structure": {"cell": {"a": 4.915, "b": 5.208, "c": 8.541}, "sites": [["Li", "2a", 0, 0, 0], ["Li", "2b", 0, 0.5, 0.3814], ["Sn", "2a", 0, 0, 0.5929], ["Te", "2b", 0, 0.5, 0.7837], ["O", "4c", 0.208, 0.1886, 0.7765], ["O", "4c", 0.2069, 0.6615, 0.6152], ["O", "4c", 0.266, 0.1601, 0.4362]], "relaxed_in": "r²SCAN", "starting_structure": "a measured one from the Crystallography Open Database"}, "ground_state": {"method": "r²SCAN", "program": "dft", "energy_above_hull_meV_per_atom": 0, "magnetic_order": "none"}, "notes_on_the_results": {"notes": ["Without the coupling, neither edge is a threefold level that lies clear of the other bands, so no split-off energy is given.", "Spins at the valence edge: the band's two branches lie within 1 meV of each other. Near Γ they have no splitting that is linear in k, or one with a coefficient under 0.05 eV Å.", "Spins at the conduction edge: the band's two branches lie within 1 meV of each other. Near Γ they have no splitting that is linear in k, or one with a coefficient under 0.05 eV Å.", "The remaining notes are on the crystal's structure and ground state.", "The crystal's relaxation moved far from the starting structure."]}, "run_times": {"this_property": ["r²SCAN+SOC single point with band energies (20 atoms, 48 k-points, with a search for the band edges over many further k-points): 61 s on 16 vCPUs (AMD EPYC)."]}}